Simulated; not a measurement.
{"formula": "Li6NICl2", "space_group": "C2/m", "property": "relaxed structure and formation energy", "method": {"name": "r²SCAN", "program": "dft", "known_error": "On compounds other than oxides and halides in our tests, it missed measured formation enthalpies by 0.06 eV per atom and volumes by 1.6% on average. Its competing phases and elements may have used any of our builds. Put on one zero, their energies agreed within 0.13 meV per atom in nine of ten, but about one magnetic run in fifty ended in another state."}, "notes": ["The values with spin–orbit coupling rest on a further run, with no atom moved. All the others leave it out.", "The hull is built from a list of measured and predicted phases of these elements, in the same method. Most of those were relaxed by a learned potential and then loosely by DFT, which in a few left the potential's cell as it was.", "A label such as Li1 counts that element's sites, in the structure's order.", "The formation energy is relative to bcc Li, N₂ molecules, solid I₂ and Cl₂ molecules.", "Our list of phases has no other structure of this formula, so none was compared.", "The gap in r²SCAN is typically 20 to 30% too narrow, by our tests."], "values": {"formation_energy_eV_per_atom": -1.274, "energy_above_hull_meV_per_atom": 25, "cohesive_energy_eV_per_atom": 3.08, "band_gap_eV": 3.08, "gap_is_direct": false, "least_direct_gap_eV": 3.14, "density_g_per_cm3": 2.27, "volume_Å3_per_atom": 18.52, "magnetic_order": "none", "formation_energy_with_spin_orbit_eV_per_atom": -1.271, "band_gap_with_spin_orbit_eV": 3.06, "least_direct_gap_with_spin_orbit_eV": 3.13, "dimensions_of_bonding": 3, "is_polar": false, "nearest_neighbours_Å": {"Li–N": 1.92, "Li–Cl": 2.4, "Li–I": 2.79}, "neighbours": {"Li1": "1 N at 1.92 Å, 2 Cl at 2.47 Å, 2 Li at 2.62 Å and 1 I at 2.79 Å [LiNCl₂I tetrahedron, angles 96 to 124°]", "Li2": "1 N at 1.92 Å, 2 Cl at 2.40 and 2.99 Å, 4 Li at 2.62 to 2.81 Å and 1 I at 3.04 Å", "N": "6 Li at 1.92 Å", "I": "6 Li (2 at 2.79 and 4 at 3.04 Å)", "Cl": "6 Li (2 at 2.40, 2 at 2.47 and 2 at 2.99 Å)"}, "lowest_mixture_of_other_formulas": [{"formula": "Li5NI2", "space_group": "Immm", "share_of_atoms": 0.4, "formation_energy_eV_per_atom": -0.941, "structure_is_by_analogy": true}, {"formula": "LiCl", "space_group": "Fm-3m", "share_of_atoms": 0.3, "formation_energy_eV_per_atom": -2.071, "structure_is_from": "the Materials Project"}, {"formula": "Li4NCl", "space_group": "R-3m", "share_of_atoms": 0.3, "formation_energy_eV_per_atom": -1.006, "structure_is_from": "the Materials Project"}], "energy_above_that_mixture_meV_per_atom": 25}, "structure": {"cell": {"a": 8.35, "b": 8.249, "c": 6.616, "beta": 125.64}, "sites": [["Li", "4i", 0.0996, 0, 0.8013], ["Li", "8j", 0.1744, 0.1686, 0.2178], ["N", "2a", 0, 0, 0], ["I", "2b", 0, 0.5, 0], ["Cl", "4h", 0, 0.222, 0.5]], "relaxed_in": "r²SCAN", "before_relaxation": {"source": "a calculated one, made by putting other elements into a structure from the Materials Project or the Crystallography Open Database and relaxing it with the learned potential PET-OMat", "space_group": "C2/m", "cell": {"a": 8.3, "b": 8.213, "c": 6.737, "beta": 125.23}, "sites": [["Li", "4i", 0.0932, 0, 0.7944], ["Li", "8j", 0.1781, 0.1703, 0.2084], ["N", "2a", 0, 0, 0], ["I", "2b", 0, 0.5, 0], ["Cl", "4h", 0, 0.2226, 0.5]]}}, "notes_on_the_results": {"notes": ["DFT reaches this structure both by itself and after a learned potential has taken the relaxation's first steps. No distortion of lower symmetry was looked for, except any that an order of spins or orbitals brings, so the crystal may be unstable against one.", "Through its 1 N, 1 I and 2 Cl, Li1 shares edges with 5 Li, and corners with 10 Li (Li–N/Cl/I–Li 94 to 180°). Through its 1 N, 1 I and 2 Cl, Li2 shares edges with 4 Li, and corners with 12 Li (Li–N/Cl/I–Li 93 to 180°).", "No moments survive from a start with parallel spins.", "The band gap is indirect, from the zone-boundary point k = (1, 0, −0.5) to Γ. The least direct gap lies at Γ. Here k is in the reciprocal axes of the conventional cell."]}, "run_times": {"relaxation_and_ground_state": ["r²SCAN single point, 4 runs (10 atoms): from 5 s (32 k-points) to 13 s (245 k-points) on 4 vCPUs (Intel Xeon), summing to 36 s.", "r²SCAN relaxation, 2 runs (10 atoms): 8 s (32 k-points, 4 steps) and 10 s (60 k-points, 5 steps) on 4 vCPUs (Intel Xeon).", "r²SCAN single point with band energies (10 atoms, 60 k-points, bands at 117 k-points): 4 s on 16 vCPUs (AMD EPYC).", "r²SCAN single point with band energies (10 atoms, 60 k-points, bands at 33 k-points): 8 s on 4 vCPUs (Intel Xeon).", "r²SCAN+SOC single point with band energies (10 atoms, 32 k-points, bands at 10 k-points): 6 s on 16 vCPUs (Intel Xeon).", "Together these used 6.8 vCPU-minutes."]}}